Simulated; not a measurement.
{"formula": "Ni2CuGa", "space_group": "Fm-3m", "property": "orbital make-up of the electronic states", "method": {"name": "r²SCAN, with Löwdin's projections of the states", "program": "our DFT code", "known_error": "In our tests on 61 crystals, our DFT code and VASP agreed within 0.05 eV on a centre and 1 point on a share nine times in ten, but another choice of orbitals often changes a share by 10 to 60% of itself, and typically moves a centre by 0.1 eV, or by 0.3 for an early metal's d and 0.7 for a metal's p."}, "notes": ["Our DFT code projects the states on free atoms' orbitals, made orthogonal by Löwdin's method, and our own script averages over energy, so counts and shares are approximate.", "A shell's centre is the mean energy of the middle 80% of its filled states, over all its element's atoms, and its marks are the means around their 10% and 90% points. Its count includes its share of the bonds, so a formally empty shell has one too.", "Energies are from the Fermi level, and states are counted down to −12 eV, or −17 for Ga 4s and Ga 4p. A shell may have gaps between its marks, so its centre is a mean and needn't be a level. Weight in a distant band can pull a mark far out, and the centre too.", "Densities of states are of both spins, and are converged to about 5%, except beside narrow peaks and in dips. Those at the Fermi level are averaged over about 0.1 eV, so beside a steep edge they take in its tail.", "The rest of the states lies in shells that aren't named, such as most elements' outer s, or in no orbital, as between the atoms. Most metals' empty p shells aren't projected on, so their neighbours' counts and shares take in part of that weight."], "caution": "The crystal's structure or ground state is in some doubt; see the notes after the results.", "values": {"filled_shells": {"Ni 3d": {"electrons_per_atom": 8.9, "centre_eV": -1.93, "lower_mark_eV": -3.9, "upper_mark_eV": -0.8}, "Cu 3d": {"electrons_per_atom": 9.7, "centre_eV": -3.14, "lower_mark_eV": -4.4, "upper_mark_eV": -1.4}, "Ga 4s": {"electrons_per_atom": 1.3, "centre_eV": -7.68, "lower_mark_eV": -9.8, "upper_mark_eV": -3.2}, "Ga 4p": {"electrons_per_atom": 2.7, "centre_eV": -4.21, "lower_mark_eV": -7.1, "upper_mark_eV": -1.4}}, "states_at_the_fermi_level_per_eV_per_atom": 0.6, "mean_states_per_eV_per_atom_in_ranges_from_the_fermi_level": {"−1.5 to 0 eV": 1.3, "−0.3 to 0 eV": 0.57, "0 to 0.3 eV": 0.5, "0 to 1.5 eV": 0.36}, "shares_at_the_fermi_level_percent": {"Ni 3d": 67, "Ga 4p": 17, "Cu 3d": 5, "Ga 4s": 2, "the rest": 10}, "states_at_the_fermi_level_per_eV_per_atom_of_its_element": {"Ni 3d": 0.8, "Cu 3d": 0.12, "Ga 4s": 0.045, "Ga 4p": 0.4}}, "structure": {"cell": {"a": 5.659}, "sites": [["Ni", "8c", 0.25, 0.25, 0.25], ["Cu", "4a", 0, 0, 0], ["Ga", "4b", 0.5, 0.5, 0.5]], "relaxed_in": "r²SCAN", "starting_structure": "a calculated one from the Alexandria database"}, "ground_state": {"method": "r²SCAN", "program": "our DFT code", "energy_above_hull_meV_per_atom": 19, "magnetic_order": "none"}, "notes_on_the_results": {"notes": ["Within 1.5 eV of the Fermi level the density of states, per eV and atom and averaged over about 0.1 eV, is highest (2.90) at −0.95 eV. It stays above half of that from −1.23 to −0.78 eV. Within 1.5 eV of the Fermi level it is lowest (0.26) at the upper end of that range.", "The remaining notes are on the crystal's structure and ground state.", "The crystal lies 19 meV per atom above another structure of this formula, one from our own calculations in space group I4/mmm."]}, "run_times": {"this_property": ["Our DFT code, r²SCAN single point with density of states (4 atoms, 11×11×11 k-mesh, 20×20×20 k-mesh for the density of states): 10 s on 4 vCPUs (AMD EPYC)."]}}